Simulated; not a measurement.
{"reaction": "AlH2(NMe2) → AlH(NMe2) + H", "what": "Loss of H from (dimethylamido)dihydridoaluminium as a radical, in the gas", "ligands": {"NMe2": "dimethylamido"}, "about": "Each species is calculated as one uncharged molecule in vacuum, in its lowest form found, whatever its form in a real solid, liquid or vapour. Molecules are chosen to fill series, and some have never been made.", "series": ["Loss of H from MH2(NMe2) as a radical, in the gas", "Loss of X from Al(NMe2)X2 as a radical, in the gas", "Loss of H from AlH2Z as a radical, in the gas", "Loss of H from AlHₙ(NMe2)₃₋ₙ as a radical, in the gas"], "method": {"program": "The DFT code, in Gaussian basis sets, with all electrons and scalar relativity (X2C).", "structures": "Shapes, conformers and spins were searched with the learned potential OrbMol-v2. The lowest few of each spin were then relaxed in PBE0-D3(BJ), which also gave the harmonic vibrations. That used x2c-TZVPPall on C and H, and the energies' basis on other atoms.", "energies": "Single points on those structures, each with a search for lower electronic states, in x2c-TZVPPall (quadruple zeta from K on) with added diffuse functions, and with no counterpoise correction. Open shells are unrestricted, and so is a singlet where that lowers it. Each species has the spin that is lowest in ωB97M-V, which is the main method. ωB97M(2) is a double hybrid.", "CCSD(T)": "On restricted Hartree–Fock orbitals, in x2c-TZVPPall, plus MP2's change on going to x2c-QZVPPall with added diffuse functions. Hf to Hg instead have cc-pwCVTZ-PP and cc-pwCVQZ-PP, with core potentials. The valence is correlated, with any shells just under it, and the rest is frozen. It isn't extrapolated to a complete basis.", "thermal_terms": "An ideal gas at 1 bar, of rigid rotors with PBE0-D3(BJ)'s unscaled harmonic vibrations. The entropy of modes under about 100 cm⁻¹ is damped by Grimme's formula. Only one conformer counts, so entropies and free energies of floppy molecules are rough. All the methods share these terms, and the spin–orbit shift.", "charges_and_bond_orders": "Intrinsic charges and spin populations come from the DFT code's own form of intrinsic atomic orbitals, and bond orders are Wiberg–Mayer indices in similar orbitals.", "spin_orbit_coupling": "Only degenerate radicals' first-order lowering is counted, from their PBE0 orbitals, or for a free atom from the DFT code's built-in PBE atom."}, "check_against_measurements": "This reaction counts as unchecked, as the check had too few cases like it. On 36 measured main-group bond enthalpies (nearly all to H, halogens or alkyls, and none of them to Ga or In), ωB97M-V is off by a mean of 10 kJ/mol (3.1%), and passes the marks that were set beforehand.", "check_of_the_search": "Of 139 random reactions that were searched again, with 2.5 times the effort and other random starts, 0 of 263 species and 2 of 32 saddles came out over 4 kJ/mol lower. The largest fall in a barrier was 41 kJ/mol (13%). The reaction enthalpies moved by a mean of 0.1 kJ/mol (0.04%). That leaves out 1 whose repeat hadn't ended.", "products_less_reactants": {"enthalpy_at_298_K_kJ_per_mol": {"ωB97M-V": 367.9, "PBE0-D3(BJ)": 338.3, "r²SCAN-D4": 341.4, "ωB97M(2)": 361.2, "CCSD(T)": 360.0}, "agreement": "The 5 values agree on its sign. They span 30 kJ/mol, or 8% of ωB97M-V's.", "its_parts_kJ_per_mol": {"ωB97M-V electronic energy": 382.9, "spin–orbit shift": 0.0, "PBE0-D3(BJ) zero-point energy": -20.3, "heating to 298 K": 5.4}, "PBE0-D3(BJ)_entropy_at_298_K_J_per_mol_K": 122, "ωB97M-V_Gibbs_energy_at_1_bar_kJ_per_mol": {"298 K": 332, "500 K": 306, "700 K": 281}, "D3(BJ)_dispersion's_part_of_PBE0's_value_kJ_per_mol": 0.3}, "the_broken_bond_in_PBE0-D3(BJ)": {"ligand": "H", "distances_Å": {"Al–H": 1.583}, "bond_order": 0.92, "relaxed_force_constant_N_per_m": 213, "ligand's_intrinsic_charge_e": -0.23, "ligand's_Bader_charge_e": -0.74, "electronic_energy_to_part_the_unrelaxed_fragments_kJ_per_mol": 353, "their_relaxation_afterwards_kJ_per_mol": {"the rest": -1, "the ligand": 0}}, "ceilings_on_the_rate": {"method": "A rough ceiling, as no path was searched: the equilibrium constant, times the rate at which the two products would rejoin if every collision of hard spheres 5 Å across did so, and at most kT/h. A barrier to rejoining, a change of spin or the need to line up makes the real rate lower, perhaps by powers of ten. It's the forward rate alone, in the high-pressure limit, so a small molecule at a reactor's pressure can be far slower, and a surface far faster. The rates aren't checked against measurements, and an error of 10 kJ/mol changes one 8-fold at 300 °C. The methods share their entropies, whose error can be tenfold too, and isn't in the spread.", "200 °C": {"log10_of_the_rate_per_s": {"ωB97M-V": -23.6, "PBE0-D3(BJ)": -20.4, "r²SCAN-D4": -20.7, "ωB97M(2)": -22.9, "CCSD(T)": -22.8}, "spread_across_methods_in_powers_of_ten": 3.3, "in_ωB97M-V": {"set_by": "the products' parting", "ΔH_kJ_per_mol": 370, "log10_of_the_prefactor_of_exp(−ΔH/RT)_per_s": 17.2}}, "300 °C": {"log10_of_the_rate_per_s": {"ωB97M-V": -16.5, "PBE0-D3(BJ)": -13.8, "r²SCAN-D4": -14.1, "ωB97M(2)": -15.9, "CCSD(T)": -15.8}, "spread_across_methods_in_powers_of_ten": 2.7, "in_ωB97M-V": {"set_by": "the products' parting", "ΔH_kJ_per_mol": 370, "log10_of_the_prefactor_of_exp(−ΔH/RT)_per_s": 17.2}}, "400 °C": {"log10_of_the_rate_per_s": {"ωB97M-V": -11.6, "PBE0-D3(BJ)": -9.3, "r²SCAN-D4": -9.5, "ωB97M(2)": -11.0, "CCSD(T)": -10.9}, "spread_across_methods_in_powers_of_ten": 2.3, "in_ωB97M-V": {"set_by": "the products' parting", "ΔH_kJ_per_mol": 371, "log10_of_the_prefactor_of_exp(−ΔH/RT)_per_s": 17.2}}}, "species": [{"species": "AlH2(NMe2)", "name": "(dimethylamido)dihydridoaluminium", "formula": "C2H8AlN", "spin": "singlet", "starts_relaxed": {"by the learned potential": 24, "by DFT, until clearly higher": 1}, "in_PBE0-D3(BJ)": {"bonds_to_the_centre": [{"ligand": "H", "count": 2, "distances_Å": {"Al–H": 1.583}, "bond_order": 0.92, "relaxed_force_constant_N_per_m": 213, "ligand's_intrinsic_charge_e": -0.23}, {"ligand": "NMe2", "count": 1, "distances_Å": {"Al–N": 1.771}, "bond_order": 0.98, "relaxed_force_constant_N_per_m": 389, "ligand's_intrinsic_charge_e": -0.35}], "angles_degrees": {"H–Al–H": [125], "H–Al–N": [117]}, "centre's_charge_e": {"intrinsic": 0.81, "Bader": 2.27}, "dipole_moment_D": 0.97, "highest_filled_level_eV": -6.48, "orbital_gap_eV": 5.61, "zero_point_energy_kJ_per_mol": 251.5, "entropy_at_298_K_J_per_mol_K": 313, "strongest_harmonic_infrared_bands_[cm⁻¹,km/mol]": [[585, 179], [768, 242], [1929, 343], [2984, 185], [3018, 92]], "atoms_Å": "Al 0.000 0.000 0.000; H 0.447 -0.211 -1.503; H -1.494 -0.013 0.521; C 1.029 0.481 2.603; N 1.277 0.273 1.197; C 2.683 0.313 0.876; H -0.041 0.446 2.816; H 1.408 1.455 2.938; H 1.520 -0.287 3.216; H 2.841 0.153 -0.192; H 3.129 1.281 1.142; H 3.242 -0.462 1.419"}}, {"species": "AlH(NMe2)", "name": "(dimethylamido)hydridoaluminium", "formula": "C2H7AlN", "spin": "doublet", "⟨S²⟩_in_ωB97M-V": 0.752, "starts_relaxed": {"by the learned potential": 24, "by DFT, until clearly higher": 1}, "in_PBE0-D3(BJ)": {"bonds_to_the_centre": [{"ligand": "H", "count": 1, "distances_Å": {"Al–H": 1.605}, "bond_order": 0.92, "relaxed_force_constant_N_per_m": 185, "ligand's_intrinsic_charge_e": -0.21}, {"ligand": "NMe2", "count": 1, "distances_Å": {"Al–N": 1.78}, "bond_order": 1.0, "relaxed_force_constant_N_per_m": 368, "ligand's_intrinsic_charge_e": -0.35}], "angles_degrees": {"H–Al–N": [115]}, "centre's_charge_e": {"intrinsic": 0.56, "Bader": 1.5}, "centre's_intrinsic_spin_population": 0.89, "dipole_moment_D": 0.95, "highest_filled_level_eV": -5.49, "orbital_gap_eV": 3.44, "zero_point_energy_kJ_per_mol": 231.1, "entropy_at_298_K_J_per_mol_K": 320, "strongest_harmonic_infrared_bands_[cm⁻¹,km/mol]": [[580, 86], [1019, 99], [1800, 202], [2983, 187], [3019, 86]], "atoms_Å": "Al 0.000 0.000 0.000; H -0.175 0.837 -1.358; C 2.050 -1.340 1.473; N 1.657 -0.567 0.320; C 2.768 -0.301 -0.564; H 2.815 -0.820 2.066; H 1.193 -1.526 2.124; H 2.469 -2.312 1.182; H 2.443 0.285 -1.427; H 3.215 -1.232 -0.938; H 3.562 0.261 -0.054"}}, {"species": "H", "name": "hydrogen atom", "formula": "H", "smiles": "[H]", "spin": "doublet", "⟨S²⟩_in_ωB97M-V": 0.75}], "run_times": ["search over shapes, conformers and spins, with the learned potential OrbMol-v2, 2 runs (11 to 12 atoms): 30 to 51 s each on 4 vCPUs (AMD EPYC).", "PBE0-D3(BJ) relaxations and vibrations, in the DFT code, 3 runs (1 to 12 atoms): 4 to 86 s each on 4 vCPUs (AMD EPYC, Intel Xeon).", "single points in four functionals, with PBE0's charges and bond orders, in the DFT code, 3 runs (1 to 12 atoms): 7 to 84 s each on 4 vCPUs (AMD EPYC, Intel Xeon).", "CCSD(T) in a triple-zeta basis, and MP2 in a quadruple-zeta one, in the DFT code, 2 runs (11 to 12 atoms): 29 to 98 s each on 8 vCPUs (AMD EPYC).", "CCSD(T) in a triple-zeta basis, and MP2 in a quadruple-zeta one, in the DFT code (1 atoms): 2 s on 4 vCPUs (AMD EPYC).", "PBE0-D3(BJ) single points of the two unrelaxed fragments, in the DFT code (11 atoms): 7 s on 4 vCPUs (AMD EPYC)."]}